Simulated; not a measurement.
{"formula": "BaPd2As2", "space_group": "I4/mmm", "property": "relaxed structure and ground state", "method": {"name": "BLYP", "program": "dft", "in_general": "The crystal is relaxed with density functional theory in a plane-wave PAW code, using BLYP, a GGA functional, with spin. DFT starts from a learned potential's guess (PET-MAD or PET-OMat) where that lies near the starting structure, and from the starting structure too where the guess goes far. A few collinear magnetic orders are tried wherever a moment survives, and the relaxation keeps the starting symmetry unless such an order lowers it. All this is at 0 K, for perfectly ordered crystals, without zero-point energy, spin–orbit coupling, a Hubbard U or long-range dispersion forces."}, "structure": {"cell": {"a": 4.591, "c": 11.498}, "sites": [["Ba", "2a", 0, 0, 0], ["Pd", "4d", 0, 0.5, 0.25], ["As", "4e", 0, 0, 0.356]], "relaxed_in": "BLYP", "starting_structure": "a calculated one from the Materials Project", "before_relaxation": {"space_group": "I4/mmm", "cell": {"a": 4.531, "c": 10.696}, "sites": [["Ba", "2a", 0, 0, 0], ["Pd", "4d", 0, 0.5, 0.25], ["As", "4e", 0, 0, 0.3681]]}}, "values": {"volume_Å3_per_atom": 24.23, "density_g_per_cm3": 6.85, "formation_energy_eV_per_atom": -0.705, "band_gap_eV": 0.0, "magnetic_order": "none"}, "notes_on_the_results": {"notes": ["Relaxed BaPd₂As₂: space group I4/mmm, 5 atoms in the primitive cell, 24.23 Å³ per atom, 6.85 g/cm³", "Neighbours: Ba has 8 As at 3.64 Å [distorted BaAs₈ cube; 2 more As at 4.09 Å]. Pd has 4 As at 2.60 Å [PdAs₄ tetrahedron, angles 103 to 124°]. As has 4 Pd at 2.60 Å and 4 Ba at 3.64 Å. The shortest Pd–Pd distance is 3.25 Å and Ba–Pd 3.68 Å.", "Formation energy: −0.705 eV per atom, from bcc Ba (space group Im-3m), fcc Pd (space group Fm-3m, ferromagnetic in BLYP, unlike the real metal) and grey As (space group R-3m).", "Magnetism: no moments. No lower state came from starting with parallel or opposed spins.", "Band gap (BLYP): none, so it is a metal. The density of states at the Fermi level, averaged over about 0.1 eV, is 0.63 per eV per atom."]}, "run_times": {"this_calculation": ["The learned potential PET-MAD, first guess at the structure, which DFT may not use (5 atoms): 16 s on 4 vCPUs (Intel Xeon).", "BLYP single point, 11 runs: from 5 s (5 atoms, 75 k-points, spin-polarised) to 31 s (10 atoms, 128 k-points, spin-polarised, light settings) on 4 vCPUs (Intel Xeon), summing to 3.1 min.", "BLYP relaxation, 2 runs (5 atoms, 400 k-points): 10 s (2 steps) and 23 s (13 steps) on 4 vCPUs (Intel Xeon).", "BLYP single point with band energies (5 atoms, 400 k-points, bands at 153 k-points): 24 s on 4 vCPUs (Intel Xeon).", "Together these used 17 vCPU-minutes."]}}